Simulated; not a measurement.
{"formula": "CuAlTe2", "space_group": "I-42d", "property": "relaxed structure and ground state", "method": {"name": "PBE+D3", "program": "dft", "in_general": "The crystal is relaxed with density functional theory in a plane-wave PAW code, using PBE+D3, with spin. That is PBE, a GGA functional, with the D3(BJ) correction for dispersion forces. DFT starts from a learned potential's guess (PET-MAD or PET-OMat) where that lies near the starting structure, and from the starting structure too where the guess goes far. A few collinear magnetic orders are tried wherever a moment survives, and the relaxation keeps the starting symmetry unless such an order lowers it. All this is at 0 K, for perfectly ordered crystals, without zero-point energy, spin–orbit coupling or a Hubbard U.", "caveats": ["Spin–orbit coupling, which is left out, may narrow this gap. In our tests on 257 tellurides, pooled over methods from PBE and r²SCAN to hybrids and G₀W₀, it took 0.2 eV off the gap in the median, and up to 0.6."]}, "structure": {"cell": {"a": 6.004, "c": 11.936}, "sites": [["Cu", "4a", 0, 0, 0], ["Al", "4b", 0, 0, 0.5], ["Te", "8d", 0.2404, 0.25, 0.125]], "relaxed_in": "PBE+D3", "starting_structure": "a calculated one from the Materials Project", "before_relaxation": {"space_group": "I-42d", "cell": {"a": 6.035, "c": 12.012}, "sites": [["Cu", "4a", 0, 0, 0], ["Al", "4b", 0, 0, 0.5], ["Te", "8d", 0.2416, 0.25, 0.125]]}}, "values": {"volume_Å3_per_atom": 26.89, "density_g_per_cm3": 5.34, "formation_energy_eV_per_atom": -0.245, "band_gap_eV": 1.24, "least_direct_gap_eV": 1.24, "magnetic_order": "none"}, "measured": ["Measured at an unlisted temperature: a = 5.976 Å and c = 11.804 Å (Hahn et al., Zeitschrift für anorganische und allgemeine Chemie 271, 153, 1953; COD 1542203). The relaxed volume is 2.1% larger. Only the cell is compared, since that entry's coordinates are uncertain."], "notes_on_the_results": {"notes": ["Relaxed CuAlTe₂: space group I-42d, 8 atoms in the primitive cell, 26.89 Å³ per atom, 5.34 g/cm³", "Neighbours: Cu has 4 Te at 2.56 Å [CuTe₄ tetrahedron]. Al has 4 Te at 2.63 Å [AlTe₄ tetrahedron]. Te has 2 Cu at 2.56 Å and 2 Al at 2.63 Å.", "Formation energy: −0.245 eV per atom, from fcc Cu (space group Fm-3m), fcc Al (space group Fm-3m) and trigonal Te (space group P3_121).", "Magnetism: no moments survive from a start with parallel spins.", "Band gap (PBE+D3): 1.24 eV, direct, at Γ. Spin–orbit coupling, which is left out, may narrow this gap. In our tests on 257 tellurides, pooled over methods from PBE and r²SCAN to hybrids and G₀W₀, it took 0.2 eV off the gap in the median, and up to 0.6."]}, "run_times": {"this_calculation": ["PBE+D3 single point, 2 runs (8 atoms): 8 s (75 k-points, spin-polarised) and 11 s (200 k-points) on 4 vCPUs (AMD EPYC).", "PBE+D3 relaxation (8 atoms, 75 k-points, 5 steps): 9 s on 4 vCPUs (AMD EPYC).", "PBE+D3 single point with band energies, 2 runs (8 atoms, 75 k-points): 7 s (bands at 20 k-points) and 11 s (bands at 49 k-points) on 4 vCPUs (AMD EPYC).", "s-dftd3, D3 dispersion energies at several volumes (8 atoms): 1 s on 4 vCPUs (Intel Xeon).", "Together these used 3.1 vCPU-minutes."]}}